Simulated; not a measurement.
{"formula": "FeCo7", "space_group": "Cmmm", "property": "magnetocrystalline anisotropy and orbital moments", "method": {"name": "r²SCAN with spin–orbit coupling, in the projected form, by second variation, summed by tetrahedra, without the spins' canting", "program": "dft", "known_error": "On 20 ferromagnetic metals in our tests, given their measured structures and orders, it had the measured easy direction for 16 and the anisotropy constant within a factor of two for 10, but another order can reverse its sign. r²SCAN has no unique form for spins that can tilt. On 60 random magnets with small cells, in the DFT code but with smearing, older PAW data and coarser k-meshes, the spin–orbit part in its multicollinear form, which we trust less, differed from the projected form's by a median of 21%, and had the other sign for 6."}, "notes": ["The anisotropy field is 2K/M, the magnetic hardness is √(K/μ₀M²), and the bound on the energy product is for a coercivity as large as that field.", "The anisotropy is for 0 K, and includes the dipolar energy. We haven't tested the orbital moments against measurements.", "An element's sites are numbered as they come in the structure.", "The remaining notes are on the crystal's structure and ground state.", "r²SCAN puts the magnetic metals Cr, Fe and Co too low in energy beside many of their compounds, so one that has been made can seem unstable, most of all where that element is among its competing phases.", "r²SCAN can give a metal moments that are too large, or that the real one lacks, and can choose the wrong order."], "values": {"anisotropy_constant_MJ_per_m3": 0.15, "anisotropy_energy_meV_per_magnetic_atom": 0.01, "easy_axis": "a", "hard_axis": "c", "direction_is_clear_of_the_k_point_error": true, "anisotropy_field_T": 0.18, "magnetic_hardness_parameter": 0.21, "bound_on_the_energy_product_kJ_per_m3": 273, "spin_magnetisation_T": 2.06, "orbital_moments_μB": {"spins along a": {"Fe": 0.058, "Co1": 0.076, "Co2": 0.076, "Co3": 0.077}, "spins along b": {"Fe": 0.057, "Co1": 0.078, "Co2": 0.075, "Co3": 0.076}}}, "structure": {"cell": {"a": 4.971, "b": 9.956, "c": 3.539}, "sites": [["Fe", "2a", 0, 0, 0], ["Co", "2b", 0.5, 0, 0], ["Co", "4i", 0, 0.253, 0], ["Co", "8q", 0.2473, 0.3735, 0.5]], "relaxed_in": "r²SCAN", "starting_structure": "a calculated one from the Alexandria database"}, "ground_state": {"method": "r²SCAN", "program": "dft", "energy_above_hull_meV_per_atom": 44, "magnetic_order": "ferromagnetic"}, "notes_on_the_results": {"notes": ["Spin–orbit coupling is added to the collinear state by second variation. In r²SCAN the spin moments within atomic spheres are Fe 2.95, Co1 1.92, Co2 1.93, Co3 1.91 μB. The magnetic atoms are taken to be those of Fe, Co1, Co2 and Co3.", "The easiest direction is a. Spins along b cost 0.0102 meV per magnetic atom more, and along c, the hardest, 0.0302. The barrier between the first two is K = 0.150 MJ/m³, to within about 0.014 from the k-points and how they are summed.", "In meV per magnetic atom, the energy along b less that along a is made of +0.0082 from spin–orbit coupling in second variation with smearing, +0.0019 from removing the smearing and +0.0002 from the dipolar fields between the atoms (without a sample's shape). Half the change in each element's spin–orbit energy is Fe +0.0020, Co +0.0061. That splits what two elements cause together equally between them, and would add up to the first part if second order were exact.", "Orbital moments are means over a site's atoms, projected on orthogonalised (Löwdin) atomic orbitals, in second variation, and positive where parallel to the atom's spin.", "The dipolar part is summed over the spin density of the run without spin–orbit coupling. It leaves out each atom's field on itself, taking an atom to be all the points that lie nearest to it.", "In its projected form, r²SCAN sees the spin density only along the direction that is being tested, so a tilt of the spins away from that direction has no exchange field. Symmetry lets the spins cant when they lie along some of these directions. The projected form leaves out the energy of that canting, which can exceed the whole anisotropy, and reverse its sign.", "The finest k-mesh has 4,096 points. The directions' energies are summed on it by tetrahedra, which have no smearing but converge more slowly with the k-mesh. The density, the spin and orbital moments and the elements' shares have a Gaussian smearing of 0.1 eV. The PAW data and the cutoff, of 561 eV, are the defaults of the DFT code."]}, "run_times": {"this_property": ["r²SCAN single point (8 atoms, 512 k-points, spin-polarised): 63 s on 4 vCPUs (Intel Xeon).", "NumPy and SciPy, dipolar sum over the spin density: 7 s on 4 vCPUs (Intel Xeon).", "r²SCAN single point with force-theorem magnetic anisotropy, continued from the converged state, 2 runs (8 atoms, 512 k-points, spin-polarised): 2.3 min and 12 min (4,096-point k-mesh for the non-self-consistent bands) on 4 vCPUs (Intel Xeon).", "Together these used 64 vCPU-minutes."]}}